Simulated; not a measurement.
{"formula": "Sb2Se3", "space_group": "P2_1/m", "property": "electronic permittivity and Born charges", "method": {"name": "HSE06 perturbation theory, with the ions held, on the structure from r²SCAN+rVV10", "program": "dft", "known_error": "In our tests of HSE06 on 19 crystals without moments, the electronic permittivity was typically 2% from the measured one, and at worst 35% too low."}, "notes": ["The values leave out spin–orbit coupling."], "caution": "Some of these results are doubtful; see the notes after them.", "structure": {"cell": {"a": 6.317, "b": 3.997, "c": 11.278, "beta": 97.17}, "sites": [["Sb", "2e", 0.18, 0.25, 0.1252], ["Sb", "2e", 0.2367, 0.25, 0.4706], ["Se", "2e", 0.5888, 0.25, 0.3703], ["Se", "2e", 0.7721, 0.25, 0.0504], ["Se", "2e", 0.9334, 0.25, 0.7043]], "relaxed_in": "r²SCAN+rVV10", "starting_structure": "a calculated one from the Open Quantum Materials Database"}, "values": {"electronic_permittivity": null, "refractive_index": null, "principal_refractive_indices": null, "birefringence": null, "reflectance_below_the_gap": null, "electronic_polarisability_Å3_per_formula_unit": null, "electronic_permittivity_tensor": null, "born_charges_e": null}, "ground_state": {"method": "r²SCAN+rVV10", "program": "dft", "energy_above_hull_meV_per_atom": 43, "magnetic_order": "none"}, "notes_on_the_results": {"notes": ["The numbers that follow are only as calculated, and are too unsure to count as results. The response to a field didn't converge with the k-points of our usual mesh, and no finer one was run.", "Electronic permittivity ε∞, with the ions held: 20.15 along b, and from 8.45 to 16.90 in the plane of a and c, with a mean of 15.16. Well below the gap and above the vibrations, the mean gives a refractive index of 3.894, and the birefringence is 1.582. Light that passes straight through the layers has indices of 4.025 and 4.488, which differ by 0.463.", "Born charges in e, as means over directions: Sb1 +5.72 (principal values +1.16, +7.73 and +8.27), Sb2 +5.29 (principal values +2.32, +5.36 and +8.20), Se1 −2.80 (principal values −4.16, −3.33 and −0.89), Se2 −3.13 (principal values −4.30, −4.10 and −0.99), Se3 −5.09 (principal values −8.00, −5.99 and −1.27).", "Where the gap without exact exchange is narrow or closed, as it is here, HSE06's electronic permittivity can be far off.", "The structure's stability wasn't tested in HSE06. In r²SCAN+rVV10 a vibration at Γ is imaginary, at 49i cm⁻¹.", "The remaining notes are on the crystal's structure and ground state.", "The crystal's relaxation moved far from the starting structure.", "The crystal lies 43 meV per atom above another structure of this formula, a measured one (COD 1537807) in space group Pnma, whose strongest bonds, judged by their lengths, form chains.", "In r²SCAN+rVV10, a gap as narrow as this crystal's is often half the real one, or less."]}, "run_times": {"this_property": ["HSE06 single point (10 atoms, 36 k-points): 22 s on 16 vCPUs (AMD EPYC).", "HSE06 DFPT permittivity and Born charges with their ground state (10 atoms, 36 k-points): 17 min on 32 vCPUs (AMD EPYC).", "Together these used 9.0 vCPU-hours."]}}